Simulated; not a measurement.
{"formula": "MgVPd2", "space_group": "P4/mmm", "property": "electric field gradients and quadrupole couplings", "method": {"name": "r²SCAN", "program": "our DFT code", "known_error": "In our tests on 74 crystals, none a known magnet or with a U, 83 quadrupole couplings lay typically 10% from the measured ones, but small ones can be far off, and in four salts with nearly degenerate d orbitals Fe's Mössbauer splittings were mostly 1.6 to 3 times too large."}, "notes": ["The gradients are for atoms at rest. Vzz is the tensor's principal value of largest size. A coupling is the size of eQVzz/h, for the isotope's tabulated quadrupole moment Q (Stone, IAEA, INDC(NDS)-0833, 2021).", "The gradient at Pd is what is left of large parts that cancel. In our repeats of gradients over 0.3 × 10²¹ V/m² that passed our other checks, our DFT code's and VASP's sizes differed by over a quarter at 3 of 36 sites of Pd and 12 of 55 of Pt.", "The gradients are those of the magnetic state, whose order, uneven filling of the orbitals or slight distortion can give a site a gradient or an asymmetry that the structure's symmetry forbids. Where it makes a site's atoms differ, the largest is given. An NQR line leaves out the hyperfine field of that order, which would split it.", "The remaining notes are on the crystal's structure and ground state.", "r²SCAN can give a metal moments that are too large, or that the real one lacks, and can choose the wrong order."], "caution": "Some of these results are doubtful; see the notes after them.", "structure": {"cell": {"a": 2.87, "c": 7.357}, "sites": [["Mg", "1a", 0, 0, 0], ["V", "1b", 0, 0, 0.5], ["Pd", "2h", 0.5, 0.5, 0.2535]], "relaxed_in": "r²SCAN", "starting_structure": "a calculated one from the Alexandria database"}, "values": {"sites": {"Mg": {"Vzz_1e21_V_per_m2": -0.28, "asymmetry": 0.69, "isotope": "25Mg", "quadrupole_coupling_size_MHz": 1.37, "highest_NQR_line_MHz": 0.382}, "V": {"Vzz_1e21_V_per_m2": 3.31, "asymmetry": 0.32, "Vzz_axis": "at right angles to c (towards a neighbouring V)", "isotope": "51V", "quadrupole_coupling_size_MHz": 4.17, "highest_NQR_line_MHz": 0.884}, "Pd": {"Vzz_1e21_V_per_m2": 2.76, "asymmetry": 0.61, "isotope": "105Pd", "quadrupole_coupling_size_MHz": 44.1, "highest_NQR_line_MHz": 12.4}}}, "ground_state": {"method": "r²SCAN", "program": "our DFT code", "energy_above_hull_meV_per_atom": 48, "magnetic_order": "antiferromagnetic"}, "notes_on_the_results": {"notes": ["By Löwdin's projections, V's d orbitals hold 3.80 electrons, and dxy + dx²−y² − (dxz + dyz)/2 − dz² is +0.18, with z along the axis of Vzz. These counts move charge from anions to cations, so they compare only between sites with like neighbours, and to about 0.03 electron. A positive imbalance makes Vzz more positive, but uneven p orbitals, which aren't counted, often outweigh it.", "At Mg and Pd, a coarser mesh of k-points may change the gradient by up to a quarter, or by 0.04 × 10²¹ V/m² where it is small."]}, "run_times": {"this_property": ["Our DFT code, r²SCAN single point with electric field gradients, 2 runs (8 atoms, spin-polarised): 29 s (1,584 k-points) and 2.2 min (3,200 k-points) on 16 vCPUs.", "Our DFT code, r²SCAN single point (8 atoms, 720 k-points, spin-polarised): 23 s on 16 vCPUs (AMD EPYC).", "Together these used 49 vCPU-minutes."]}}